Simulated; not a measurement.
{"formula": "Cu8ZnIn2", "space_group": "Immm", "property": "relaxed structure and formation energy", "method": {"name": "r²SCAN", "program": "dft", "known_error": "On alloys and other crystals with few anions or none in our tests, it missed measured formation enthalpies by 0.05 eV per atom and volumes by 1.5% on average. Its competing phases and elements may have used any of our builds. Put on one zero, their energies agreed within 0.13 meV per atom in nine of ten, but about one magnetic run in fifty ended in another state."}, "notes": ["A learned potential took the relaxation's first steps, and DFT finished it. No distortion of lower symmetry was looked for, except any that an order of spins or orbitals brings, so the crystal may be unstable against one.", "The hull is built from a list of measured and predicted phases of these elements, in the same method. Most of those were relaxed by a learned potential and then loosely by DFT, which in a few left the potential's cell as it was.", "In our tests the cohesive energies of 22 transition metals missed by 0.4 eV per atom on average, and a compound carries its elements' errors in proportion.", "The states at the Fermi level are averaged over about 0.1 eV.", "A label such as Cu1 counts that element's sites, in the structure's order.", "The formation energy is relative to fcc Cu, hcp Zn and tetragonal In.", "Our list of phases has no other structure of this formula, so none was compared."], "values": {"formation_energy_eV_per_atom": -0.012, "energy_above_hull_meV_per_atom": 38, "cohesive_energy_eV_per_atom": 3.41, "band_gap_eV": 0.0, "states_at_fermi_level_per_eV_per_atom": 0.28, "unenhanced_sommerfeld_coefficient_mJ_per_K2_per_mol_of_atoms": 0.67, "density_g_per_cm3": 8.79, "volume_Å3_per_atom": 13.79, "magnetic_order": "none", "dimensions_of_bonding": 3, "is_polar": false, "nearest_neighbours_Å": {"Cu–Zn": 2.49, "Cu–Cu": 2.5, "Cu–In": 2.67}, "neighbours": {"Cu1": "2 Zn at 2.49 Å, 6 Cu (4 at 2.53 and 2 at 2.59 Å) and 2 In at 2.67 Å", "Cu2": "2 Zn at 2.56 Å, 8 Cu (4 at 2.56, 2 at 2.59 and 2 at 2.74 Å) and 2 In at 2.71 Å [cuboctahedron]", "Cu3": "7 Cu at 2.50 to 2.74 Å, 1 Zn at 2.63 Å and 3 In (2 at 2.76 and 1 at 2.83 Å)", "Zn": "12 Cu (4 at 2.49, 4 at 2.56 and 4 at 2.63 Å) [cuboctahedron]", "In": "10 Cu at 2.67 to 2.83 Å and 1 In at 3.01 Å"}, "shortest_distances_of_other_pairs_Å": {"Zn–Zn": 3.48, "Zn–In": 3.96}, "lowest_mixture_of_other_formulas": [{"formula": "Cu7In3", "space_group": "P-1", "share_of_atoms": 0.606, "formation_energy_eV_per_atom": -0.038, "structure_is_from": "the Materials Project"}, {"formula": "Cu3Zn", "space_group": "Pm-3m", "share_of_atoms": 0.364, "formation_energy_eV_per_atom": -0.076, "structure_is_by_analogy": true}, {"formula": "Cu", "share_of_atoms": 0.03}], "energy_above_that_mixture_meV_per_atom": 38}, "structure": {"cell": {"a": 3.478, "b": 7.987, "c": 10.92}, "sites": [["Cu", "4g", 0, 0.2237, 0], ["Cu", "4i", 0, 0, 0.1714], ["Cu", "8l", 0, 0.2644, 0.3314], ["Zn", "2b", 0, 0.5, 0.5], ["In", "4j", 0.5, 0, 0.3622]], "relaxed_in": "r²SCAN", "before_relaxation": {"source": "a calculated one from the Alexandria database", "space_group": "Immm", "cell": {"a": 3.535, "b": 8.083, "c": 11.073}, "sites": [["Cu", "4g", 0, 0.2239, 0], ["Cu", "4i", 0, 0, 0.1717], ["Cu", "8l", 0, 0.2642, 0.3313], ["Zn", "2b", 0, 0.5, 0.5], ["In", "4j", 0.5, 0, 0.3625]]}}, "notes_on_the_results": {"notes": ["No lower state came from starting with parallel spins."]}, "run_times": {"relaxation_and_ground_state": ["The learned potential PET-MAD, first guess at the structure, which DFT may not use (11 atoms): 12 s on 4 vCPUs (AMD EPYC).", "r²SCAN single point, 5 runs (11 atoms): from 12 s (288 k-points, light settings) to 29 s (648 k-points) on 4 vCPUs (AMD EPYC), summing to 1.7 min.", "r²SCAN relaxation, 2 runs (11 atoms): 14 s (288 k-points, 7 steps) and 19 s (648 k-points, 5 steps) on 16 vCPUs (AMD EPYC).", "r²SCAN single point with band energies (11 atoms, 288 k-points, bands at 262 k-points): 15 s on 16 vCPUs (AMD EPYC).", "Together these used 20 vCPU-minutes."]}}